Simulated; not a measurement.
{"property": "XPS core-level shifts at a defect", "host": "SiGe, ordered as zinc blende (the real alloy is random)", "formula": "SiGe", "space_group": "F-43m", "defect": "an interstitial F next to an interstitial H", "symbol": "F_i–H_i(0)", "charge": 0, "series": ["Core-level shifts of F in SiGe, ordered as zinc blende (the real alloy is random)", "Core-level shifts of the host's atoms around an interstitial guest next to an interstitial H in SiGe, ordered as zinc blende (the real alloy is random)"], "method": "Every value is calculated by DFT, and not measured, in the plane-wave PAW program VASP 6.6.1. The cell has 216 sites, on a lattice from r²SCAN in our DFT code, with one mean-value k-point, a cutoff of 410 eV, a finer grid for the density than usual and the PAW files F, Ge_GW, H and Si_GW. The Ge that gets a hole has Ge_d_GW instead, whose d shell is in the valence, both with the hole and without, but not in the relaxation or the table of atoms. The start is the lowest state of this charge in an earlier search of many sites, shapes and spins, in r²SCAN and HSE06. Its relaxation is in the meta-GGA r²SCAN, as a closed shell. That state's bonds, charges and core levels are used to choose at most three atoms, within 5.5 Å of the defect. On that structure, r²SCAN, the screened hybrid HSE06 and the GGA PBEsol give each one's binding energy as the difference of two total energies (ΔSCF), without and with a whole core hole. Its electron leaves the cell, the valence electrons relax, and the atoms and the other core electrons are held. The hole has no spin, and there is no spin–orbit coupling. Such an energy holds a constant of the PAW file, so only its shift is given, from a reference in the same supercell. Our own code aligns each cell with the perfect one by its far atoms' core levels, and takes out the potential of a charged defect's images, as Kumagai and Oba's point charges (Phys. Rev. B 89, 195205) in the crystal's calculated static permittivity. Bader charges are from critic2, with the smooth valence density summed in the whole density's basins, so they can differ from all-electron ones. The warm-ups start from neutral atoms' density, which in a charged cell draws a harmless warning from VASP's mixer (BRMIX).", "definitions": "A positive shift is to a higher binding energy. It's that between two peaks of one sample, with one Fermi level, in the limit of few defects. A defect that moves the Fermi level also moves all the peaks together, which isn't counted. A charged defect's own potential is counted, with no screening by free carriers or by a nearby defect of the other sign. The initial-state part is from the Kohn–Sham core level in the ground state, and the screening part is the rest, which is negative where the electrons screen the hole better than at the reference. The final state is the one that an SCF with a closed shell reached, and there are no satellites, widths or intensities. Few atoms lie beside a dilute defect, so a shift doesn't show that its peak could be seen. A small v is a vacancy.", "lab_check": "This method missed its lab check, whose mark was a mean miss of 25%. On 36 shifts of a host's atom with one or two known bonds changed, r²SCAN's mean miss was 0.63 eV, or 56% of the measured shifts' mean size (59% in HSE06 and 52% in PBEsol). Of the 34 that were measured at 0.3 eV or more, it gave 33 the right sign and 1 almost no shift, but it gave the smaller shift of Si–H in silicon the wrong sign. All are lines of O, C, Si, Ge or As, so no metal's line was checked, and none was measured at a lone defect in a bulk crystal. They are of the same bond at a surface, at an interface or in a film, where its strain, screening and charge differ. Our shift was too large in 13 of the 14 where our defect was charged (mostly O–H), and too small in 15 of the 22 where it was neutral. On 6 shifts between two forms of a guest, mostly in heavily doped or implanted samples, r²SCAN's mean miss was 2.55 eV (89%), with every sign right. Most of that miss is from two shifts in SiO₂ between forms of opposite charge, which it made about 2.5 times too large.", "known_error": "In our tests in r²SCAN, a cell about twice as large moved 35 shifts at 16 charged defects by a mean 0.02 eV (1.5% of their mean size) and at most 0.08, and 12 shifts at 6 neutral ones by a mean 0.04 eV (6%) and at most 0.15, at a deep defect in silicon. A cutoff of 600 eV with harder PAW files for the light elements moved 20 shifts by a mean 0.01 eV (0.7%). Like atoms' core levels in the perfect cells differ by up to 0.04 eV, and mostly by under 0.01, so a shift of under 0.1 eV means little. Searching 61 defects again, with three times the random moves, found a lower state at 7 of their 183 stable charges (4%).", "notes": ["H has no core level.", "With one k-point, atoms that should be alike beside a deep defect in silicon can differ in their places and shifts, and the most shifted of them is the one given. This host's narrow gap probably gives it the same error.", "In our tests on a few gas molecules, the frozen core of this PAW file for Si made Si 2p shifts about 10% larger than all-electron ΔSCF's in PySCF with bonds to F or Cl, and about 20% with bonds to O."], "lines": [{"line": "F 1s", "atom": "F2", "which": "the defect's own F", "neighbours_in_r²SCAN": "1 Si at 1.71 Å", "against": "the line of F_i(-1) in the same crystal", "shift_eV": {"r²SCAN": 1.38, "HSE06": 1.41, "PBEsol": 1.3}, "agreement_between_methods": "The three methods agree on the sign. They span 0.11 eV, or 8% of their mean size.", "parts_in_r²SCAN_eV": {"initial_state": 1.09, "screening": 0.29}, "alignment_and_images_included_in_r²SCAN_eV": 0.19, "reference_sites_in_r²SCAN": [{"neighbours": "1 Si at 1.85 Å", "Bader_charge_e": -0.93}]}, {"line": "Si 2p", "atom": "Si4", "which": "the Si whose bonds the defect changes most, or one of several such, which is on or near a site of its own, 1.7 Å from the nearest part of the defect", "neighbours_in_r²SCAN": "1 F at 1.71 Å, 1 H at 1.75 Å and 3 Ge at 2.39 to 2.40 Å", "against": "the line of Si in the perfect crystal", "shift_eV": {"r²SCAN": 0.72, "HSE06": 0.73, "PBEsol": 0.63}, "agreement_between_methods": "The three methods agree on the sign. They span 0.10 eV, or 14% of their mean size.", "parts_in_r²SCAN_eV": {"initial_state": 0.5, "screening": 0.22}, "alignment_and_images_included_in_r²SCAN_eV": 0.02, "reference_sites_in_r²SCAN": [{"neighbours": "4 Ge at 2.40 Å", "Bader_charge_e": 0.35}]}, {"line": "Ge 2p", "atom": "Ge3", "which": "the Ge whose bonds the defect changes most, or one of several such, which is on or near a site of its own, 1.6 Å from the nearest part of the defect", "neighbours_in_r²SCAN": "1 H at 1.59 Å and 3 Si at 2.38 Å", "against": "the line of Ge in the perfect crystal", "shift_eV": {"r²SCAN": 0.36, "HSE06": 0.37, "PBEsol": 0.3}, "agreement_between_methods": "The three methods agree on the sign. They span 0.07 eV, or 20% of their mean size.", "parts_in_r²SCAN_eV": {"initial_state": 0.33, "screening": 0.03}, "alignment_and_images_included_in_r²SCAN_eV": 0.02, "reference_sites_in_r²SCAN": [{"neighbours": "4 Si at 2.40 Å", "Bader_charge_e": -0.35}]}], "structure_in_r²SCAN": {"shape": "One H lies between the sites, with 1 Ge at 1.59 Å and 1 Si at 1.75 Å. One F lies between the sites, with 1 Si at 1.71 Å. Those two atoms are 3.46 Å apart. Of the host's other atoms, these have drawn apart: Ge–Si from 2.40 to 3.33 Å.", "largest_force_eV_per_Å": 0.04, "triplet_above_the_closed_shell_at_this_structure_and_k_point_eV": 1.11, "nearest_and_most_shifted_atoms": {"columns": "atom, x, y and z (Å from the defect's middle), and initial-state shift (eV; F 1s, Ge 2p and Si 2p) from its own site in the perfect crystal, or for one of the defect's own atoms from its reference. The initial-state shifts of Ge are rough here, with the d shell frozen, which has moved them by up to 0.6 eV, or more than their size", "rows": ["H1 -0.997 0.993 1.003 –", "F2 0.997 -0.993 -1.003 +1.09", "Ge3 -1.915 1.918 1.907 +0.24", "Si4 0.011 -0.007 -0.016 +0.50", "Si5 2.477 -2.473 0.363 -0.05", "Si6 2.479 0.375 -2.485 -0.06", "Si7 -0.371 -2.475 -2.485 -0.06", "Ge8 1.100 1.826 -1.107 -0.16", "Ge9 -1.822 -1.096 -1.107 -0.16", "Ge10 1.102 -1.097 1.818 -0.16", "Ge11 1.045 -1.041 -3.849 -0.08", "Ge12 1.045 -3.840 -1.051 -0.09", "Ge13 3.844 -1.041 -1.051 -0.09", "Si14 -3.173 0.335 3.167 +0.08", "Si15 -0.331 3.176 3.166 +0.08", "Si16 -3.172 3.177 0.321 +0.08", "Ge17 3.850 -3.845 1.741 -0.15", "Ge18 3.851 1.751 -3.856 -0.16", "Ge19 -1.746 -3.847 -3.857 -0.16"]}, "references": {"F_i(-1)": "One F lies between the sites, with 1 Si at 1.85 Å."}, "primitive_cell_Å": ["2.7734 -2.7734 0.0000", "-2.7734 0.0000 -2.7734", "2.7734 2.7734 0.0000"], "supercell_matrix": [[3, 6, 3], [3, 0, 3], [3, 0, -3]], "nearest_image_Å": 16.6}, "run_times": ["r²SCAN relaxation in VASP, with core levels and a triplet's single point, 2 runs (217 to 218 atoms): 2,379 to 2,562 s each on 16 vCPUs (AMD EPYC).", "r²SCAN relaxation of the perfect cell in VASP, with core levels (216 atoms): 697 s on 16 vCPUs (AMD EPYC).", "r²SCAN single point in VASP, and its Bader charges in critic2, 3 runs (216 to 218 atoms): 859 to 3,479 s each on 16 vCPUs (AMD EPYC).", "r²SCAN single points without a core hole and with each, in VASP, from a semilocal warm-up, 5 runs (216 to 218 atoms): 925 to 2,527 s each on 16 vCPUs (AMD EPYC, Intel Xeon).", "HSE06 single point without a core hole, in VASP, from a semilocal warm-up, 5 runs (216 to 218 atoms): 1,631 to 5,709 s each on 16 vCPUs (AMD EPYC, Intel Xeon).", "HSE06 single point with a core hole, in VASP, from a semilocal warm-up, 6 runs (216 to 218 atoms): 1,288 to 3,119 s each on 16 vCPUs (AMD EPYC, Intel Xeon).", "PBEsol single points without a core hole and with each, in VASP, from a semilocal warm-up, 5 runs (216 to 218 atoms): 280 to 895 s each on 16 vCPUs (AMD EPYC, Intel Xeon).", "PBEsol single point without a core hole, in VASP, from a semilocal warm-up (216 atoms): 227 s on 16 vCPUs (Intel Xeon)."]}